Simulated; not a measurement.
{"formula": "MgNbNiIr", "space_group": "F-43m", "property": "magnetic ground state among collinear orders", "method": {"name": "r²SCAN", "program": "dft", "known_error": "On metals of V to Ni other than oxides and halides in our tests, it told rightly whether a magnet has a net moment or is an antiferromagnet in 82 of 96, made strong magnets' net moments 14% too large on average, and gave moments to 13 of 22 that have no magnetic order. Its competing phases and elements may have used any of our builds. Put on one zero, their energies agreed within 0.13 meV per atom in nine of ten, but about one magnetic run in fifty ended in another state."}, "notes": ["The moments are spins alone, and a site's is that within a sphere whose radius is about 0.4 of its atom's shortest bond.", "The values with spin–orbit coupling rest on a further run, with no atom moved and the spins started along c. All the others leave it out.", "Plain r²SCAN's moments in the antiferromagnetic metals that we tested were about right where the measured ones are large, but 1 to 2 μB too high where those are about 2 μB or less. Plain r²SCAN also gives moments, small or large, to many metals that have no magnetic order."], "caution": "Some of these results are doubtful; see the notes after them.", "values": {"magnetic_order": "antiferromagnetic", "kind_of_order_is_decided_in_this_method": true, "net_moment_μB_per_formula_unit": 0.0, "site_moments_μB": {"Nb": [0.08, -0.08], "Ni": [0.81, -0.81]}, "with_spin_orbit": {"sizes_of_spin_moments_μB": {"Ni": 0.81}}, "without_it_on_the_same_k_points": {"sizes_of_spin_moments_μB": {"Ni": 0.81}}, "list_of_orders": [{"order": "the ground state's order (spins opposed in half of the Ni–Ni pairs at 4.38 Å)", "energy_meV_per_magnetic_atom": -81}, {"order": "parallel spins (0.2 μB on Ni)", "energy_meV_per_magnetic_atom": 0}]}, "structure": {"cell": {"a": 6.198}, "sites": [["Mg", "4a", 0, 0, 0], ["Nb", "4b", 0.5, 0.5, 0.5], ["Ni", "4c", 0.25, 0.25, 0.25], ["Ir", "4d", 0.75, 0.75, 0.75]], "relaxed_in": "r²SCAN", "starting_structure": "a calculated one from the Alexandria database"}, "ground_state": {"method": "r²SCAN", "program": "dft", "energy_above_hull_meV_per_atom": 37}, "notes_on_the_results": {"notes": ["By their coarse meshes of k-points, the list's energies can be several meV off.", "Spins are opposed in half of the Ni–Ni pairs at 4.38 Å and in all at 6.20 Å. The spins form alternating (111) layers, 3.6 Å apart.", "This is the lowest state found from five collinear starts. The list's distances and energies, per Ni, are from rougher runs with fewer k-points, on the structure relaxed from parallel spins. With the two compared states relaxed and with the full k-points, this state lies 79 meV per Ni below the state without moments."]}}